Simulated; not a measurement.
{"formula": "Ba6Al4(B6O13)(B6O14)(BO3)2", "space_group": "P-1", "property": "the band gap in the modified Becke–Johnson potential, a semilocal stand-in for a hybrid", "method": {"name": "the mBJ potential, starting from the crystal as relaxed in r²SCAN", "program": "VASP 6.6.1", "run_in": "mBJ", "in_general": "Tran and Blaha's potential (2009) is made for gaps. It is self-consistent on the ground state's structure and magnetic order, without spin–orbit coupling. In our tests against measured gaps, it erred by 0.2 eV without bias for 29 common s–p semiconductors, where r²SCAN was 0.55 too low. mBJ averaged 0.7 too low for wide-gap insulators, 0.4 for empty d shells and 1.3 for copper(I). Open d shells can be far off. VASP gives the potential and its levels, and our own scripts find the band edges.", "caveats": ["The authors of mBJ fitted its two parameters to the measured band gaps of 23 solids, and this crystal may have been among them."]}, "values": {"band_gap_in_mBJ_in_eV": 7.19, "excess_of_the_least_direct_gap_over_the_band_gap_in_mBJ_in_eV": 0}, "structure": {"cell": {"a": 7.025, "b": 13.926, "c": 14.756, "alpha": 86.63, "beta": 89.01, "gamma": 83.52}, "sites": [["Ba", "2i", 0.0434, 0.1458, 0.243], ["Ba", "2i", 0.0521, 0.6397, 0.242], ["Ba", "2i", 0.2097, 0.9046, 0.4536], ["Ba", "2i", 0.2162, 0.4083, 0.4529], ["Ba", "2i", 0.4271, 0.8863, 0.1751], ["Ba", "2i", 0.438, 0.3908, 0.1716], ["Al", "2i", 0.0503, 0.5923, 0.9662], ["Al", "2i", 0.0616, 0.1788, 0.9576], ["Al", "2i", 0.281, 0.6422, 0.627], ["Al", "2i", 0.288, 0.1408, 0.6279], ["B", "2i", -0.0019, 0.6094, 0.7705], ["B", "2i", 0.0096, 0.1152, 0.7738], ["B", "2i", 0.1562, 0.6714, 0.4452], ["B", "2i", 0.16, 0.1696, 0.447], ["B", "2i", 0.2302, 0.3666, 0.9333], ["B", "2i", 0.2541, 0.862, 0.9246], ["B", "2i", 0.4139, 0.4459, 0.6482], ["B", "2i", 0.4189, 0.1178, 0.0348], ["B", "2i", 0.4252, 0.6256, 0.0351], ["B", "2i", 0.4273, 0.9446, 0.6485], ["B", "2i", 0.4288, 0.7238, 0.3392], ["B", "2i", 0.429, 0.227, 0.339], ["B", "2i", 0.4746, 0.373, 0.8033], ["B", "2i", 0.4972, 0.1267, 0.1995], ["O", "2i", 0.0463, 0.3658, 0.1408], ["O", "2i", 0.0475, 0.8447, 0.143], ["O", "2i", 0.07, 0.8566, 0.947], ["O", "2i", 0.0699, 0.5941, 0.4249], ["O", "2i", 0.0786, 0.0921, 0.4226], ["O", "2i", 0.0797, 0.303, 0.9643], ["O", "2i", 0.0938, 0.9489, 0.2615], ["O", "2i", 0.1087, 0.4495, 0.2709], ["O", "2i", 0.117, 0.4607, 0.9501], ["O", "2i", 0.1441, 0.655, 0.7269], ["O", "2i", 0.1655, 0.1519, 0.7315], ["O", "2i", 0.1634, 0.1963, 0.5356], ["O", "2i", 0.1719, 0.7016, 0.5319], ["O", "2i", 0.227, 0.729, 0.3738], ["O", "2i", 0.2337, 0.2309, 0.3798], ["O", "2i", 0.2873, 0.6253, 0.9725], ["O", "2i", 0.2947, 0.1172, 0.9662], ["O", "2i", 0.2919, 0.3504, 0.8413], ["O", "2i", 0.3101, 0.8588, 0.8356], ["O", "2i", 0.3425, 0.5225, 0.593], ["O", "2i", 0.3514, 0.0209, 0.5947], ["O", "2i", 0.3724, 0.1033, 0.1245], ["O", "2i", 0.3953, 0.5989, 0.1253], ["O", "2i", 0.3912, 0.8717, 0.9898], ["O", "2i", 0.3981, 0.3504, 0.9942], ["O", "2i", 0.4062, 0.2103, 0.2412], ["O", "2i", 0.4203, 0.707, 0.2416], ["O", "2i", 0.4436, 0.8539, 0.6162], ["O", "2i", 0.4511, 0.3569, 0.6123], ["O", "2i", 0.4465, 0.4587, 0.7379], ["O", "2i", 0.4863, 0.9581, 0.7353], ["O", "2i", 0.495, 0.8162, 0.3526], ["O", "2i", 0.4997, 0.6816, 0.6516]], "relaxed_in": "r²SCAN", "starting_structure": "a measured one from the Crystallography Open Database"}, "notes_on_the_results": {"notes": ["Band gap in mBJ, by VASP, on the structure that r²SCAN gave: 7.19 eV, direct, at Γ.", "The potential's strength c, which follows from the cell's mean of |∇ρ|/ρ, is 1.42. Becke and Johnson's own potential has c = 1.", "Band gap in r²SCAN itself, by our DFT code in the ground state: 5.14 eV, direct, at Γ."]}, "run_times": {"this_calculation": ["VASP, mBJ ground state and band-edge search (114 atoms, 8 k-points): 2.0 h on 60 vCPUs (AMD EPYC)."]}}